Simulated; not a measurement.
{"formula": "CuHg2InSe4", "space_group": "Cm", "property": "relaxed structure and formation energy", "method": {"name": "r²SCAN+rVV10", "program": "dft", "known_error": "On compounds with a large volume per atom in our tests, it missed measured formation enthalpies by 0.06 eV per atom and volumes by 1.7% on average. Its competing phases and elements may have used any of our builds. Put on one zero, their energies agreed within 0.13 meV per atom in nine of ten, but about one magnetic run in fifty ended in another state."}, "notes": ["A learned potential took the relaxation's first steps, and DFT finished it. No distortion of lower symmetry was looked for, except any that an order of spins or orbitals brings, so the crystal may be unstable against one.", "The values with spin–orbit coupling rest on a further run, with no atom moved. All the others leave it out.", "The hull is built from a list of measured and predicted phases of these elements, in the same method. Most of those were relaxed by a learned potential and then loosely by DFT, which in a few left the potential's cell as it was.", "In our tests the cohesive energies of 22 transition metals missed by 0.4 eV per atom on average, and a compound carries its elements' errors in proportion.", "A label such as Hg1 counts that element's sites, in the structure's order.", "Our list of phases has no other structure of this formula, so none was compared.", "r²SCAN+rVV10 puts Cu's and Ag's filled d levels too high, so such a compound's gap is typically 0.6 to 1.1 eV too narrow, and can close."], "caution": "Some of these results are doubtful; see the notes after them.", "structure": {"cell": {"a": 15.661, "b": 4.196, "c": 7.25, "beta": 117.41}, "sites": [["Cu", "2a", 0, 0, 0], ["Hg", "2a", 0.2389, 0, 0.8703], ["Hg", "2a", 0.7381, 0, 0.4204], ["In", "2a", 0.4905, 0, 0.4642], ["Se", "2a", 0.0486, 0, 0.72], ["Se", "2a", 0.3045, 0, 0.2897], ["Se", "2a", 0.5506, 0, 0.184], ["Se", "2a", 0.8269, 0, 0.8231]], "relaxed_in": "r²SCAN+rVV10", "before_relaxation": {"source": "a calculated one, made by putting other elements into a structure from the Materials Project or the Crystallography Open Database and relaxing it with the learned potential PET-OMat", "space_group": "Cm", "cell": {"a": 15.909, "b": 4.285, "c": 7.428, "beta": 117.77}, "sites": [["Cu", "2a", 0, 0, 0], ["Hg", "2a", 0.2469, 0, 0.8863], ["Hg", "2a", 0.7392, 0, 0.4165], ["In", "2a", 0.4961, 0, 0.474], ["Se", "2a", 0.0535, 0, 0.7273], ["Se", "2a", 0.3091, 0, 0.2979], ["Se", "2a", 0.5505, 0, 0.1859], ["Se", "2a", 0.8273, 0, 0.8185]]}}, "values": {"formation_energy_eV_per_atom": -0.364, "energy_above_hull_meV_per_atom": 32, "cohesive_energy_eV_per_atom": 2.75, "band_gap_eV": 0.0, "states_at_fermi_level_per_eV_per_atom": 0.007, "unenhanced_sommerfeld_coefficient_mJ_per_K2_per_mol_of_atoms": 0.017, "density_g_per_cm3": 7.03, "volume_Å3_per_atom": 26.44, "magnetic_order": "none", "formation_energy_with_spin_orbit_eV_per_atom": -0.37, "band_gap_with_spin_orbit_eV": 0.0, "states_at_fermi_level_with_spin_orbit_per_eV_per_atom": 0.007, "dimensions_of_bonding": 3, "is_polar": true, "nearest_neighbours_Å": {"Cu–Se": 2.41, "Hg–Se": 2.59, "In–Se": 2.59}, "neighbours": {"Cu": "4 Se (1 at 2.41, 2 at 2.42 and 1 at 2.47 Å) [CuSe₄ tetrahedron, angles 105 to 121°]", "Hg1 and Hg2": "4 Se at 2.59 to 2.72 Å [HgSe₄, with angles of 101 to 126°]", "In": "4 Se (1 at 2.59, 1 at 2.60 and 2 at 2.67 Å) [InSe₄ tetrahedron, angles 104 to 114°]", "Se1": "1 Cu at 2.47 Å, 1 Hg at 2.66 Å and 2 In at 2.67 Å", "Se2": "1 In at 2.59 Å and 3 Hg (2 at 2.70 and 1 at 2.72 Å)", "Se3": "2 Cu at 2.42 Å, 1 In at 2.60 Å and 1 Hg at 2.63 Å", "Se4": "1 Cu at 2.41 Å and 3 Hg (1 at 2.59 and 2 at 2.62 Å)"}, "shortest_distances_of_other_pairs_Å": {"Hg–Hg": 3.87}, "lowest_mixture_of_other_formulas": [{"formula": "HgSe", "space_group": "P3_221", "share_of_atoms": 0.5, "formation_energy_eV_per_atom": -0.254, "structure_is_from": "the Materials Project"}, {"formula": "CuInSe2", "space_group": "I-42d", "share_of_atoms": 0.5, "formation_energy_eV_per_atom": -0.537, "structure_is_from": "the Materials Project"}], "energy_above_that_mixture_meV_per_atom": 32}, "notes_on_the_results": {"notes": ["The states at the Fermi level are averaged over about 0.1 eV. The mesh of k-points doesn't resolve so few, so they and the Sommerfeld coefficient are only rough.", "Through its 4 Se, Cu shares corners with 2 Cu (Cu–Se–Cu 121°), 6 Hg and 4 In. Through its 4 Se, each Hg shares corners with 3 Cu, 6 Hg (Hg–Se–Hg 96 to 113°) and 3 In. Through its 4 Se, In shares corners with 4 Cu, 6 Hg and 2 In (In–Se–In 104°).", "The formation energy is relative to fcc Cu, solid Hg, fcc In and trigonal Se.", "The HgSe in the mixture lies 24 meV per atom below its usual form, which is in space group F-43m (COD 9000047).", "No lower state came from starting with parallel spins.", "Any gap is under 0.05 eV, as the valence and conduction bands touch or nearly do. They are at most 0.01 eV apart.", "With spin–orbit coupling any gap is at most 0.04 eV."]}, "run_times": {"relaxation_and_ground_state": ["r²SCAN+rVV10 single point, 5 runs (8 atoms): from 9 s (160 k-points, light settings) to 63 s (432 k-points) on 4 vCPUs, summing to 2.6 min.", "r²SCAN+rVV10 relaxation, 2 runs (8 atoms): 23 s (96 k-points, 6 steps) and 25 s (200 k-points, 2 steps) on 4 vCPUs (AMD EPYC 9R45).", "r²SCAN+rVV10 single point with band energies, 3 runs (8 atoms, 240 k-points): from 41 s (bands at 22 k-points) to 65 s (bands at 283 k-points) on 4 vCPUs, summing to 2.5 min.", "r²SCAN+rVV10 single point with density of states (8 atoms, 108 k-points, 864-point k-mesh for the density of states): 1.9 min on 4 vCPUs (Intel Xeon 6975P-C).", "r²SCAN+rVV10+SOC single point with density of states (8 atoms, 108 k-points, 864-point k-mesh for the density of states): 14 s on one H100 GPU.", "r²SCAN+rVV10+SOC single point with band energies (8 atoms, 108 k-points, bands at 13 k-points): 54 s on 4 vCPUs (AMD EPYC 9R45).", "Together these used 35 vCPU-minutes and 14 s of an H100."]}}